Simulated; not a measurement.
{"formula": "CsV3O8", "space_group": "P2_1/m", "property": "band gap under pressure", "method": {"name": "r²SCAN, from cells of slightly less and more volume with the shape and atoms relaxed, at 0 K", "program": "dft", "known_error": "In our tests of r²SCAN on nine mostly stiff crystals without moments, the gap's dE/d ln V was on average 1.0 eV from the measured one and its dE/dP 7 meV per GPa, though a soft crystal's error per GPa can be many times that."}, "notes": ["The remaining notes are on the crystal's structure and ground state.", "In our tests on thirteen oxides of pentavalent V, the gap in r²SCAN was from 13% narrower than the measured one to 30% wider, and more often wider."], "caution": "Some of these results are doubtful; see the notes after them.", "structure": {"cell": {"a": 5.033, "b": 8.519, "c": 8.298, "beta": 96.35}, "sites": [["Cs", "2e", 0.0645, 0.25, 0.4463], ["V", "2e", 0.0816, 0.25, 0.9371], ["V", "4f", 0.4331, 0.5566, 0.1719], ["O", "2e", 0.4288, 0.25, 0.7631], ["O", "2e", 0.8938, 0.25, 0.0784], ["O", "4f", 0.1079, 0.6024, 0.2084], ["O", "4f", 0.3223, 0.0892, 0.9967], ["O", "4f", 0.4454, 0.5562, 0.685]], "relaxed_in": "r²SCAN", "starting_structure": "a calculated one from the Materials Project"}, "values": {"gap_slope_with_pressure_meV_per_GPa": 19.2, "gap_slope_with_log_volume_eV": -0.56, "least_direct_gap_slope_with_log_volume_eV": null, "hydrostatic_bulk_modulus_GPa": 29.1}, "ground_state": {"method": "r²SCAN", "program": "dft", "energy_above_hull_meV_per_atom": 0, "band_gap_eV": 2.3, "magnetic_order": "none"}, "notes_on_the_results": {"notes": ["With 2% less and more volume (steps of 0.02 in ln V), and the shape and atoms relaxed, the pressure changes by +0.63 and −0.53 GPa, which is a bulk modulus of 29.1 GPa. Each 1% of volume changes a by 0.17%, b by 0.30% and c by 0.57%, and the angles too.", "The r²SCAN gap changes by +11 meV when squeezed and by −12 meV when stretched, so dE/d ln V is −0.56 eV and dE/dP is 19.2 meV per GPa.", "The least direct gap changes by +4 meV when squeezed and by −14 meV when stretched. Those make no single slope. The squeezed side alone gives a dE/d ln V of −0.19 eV and the stretched side −0.68, and neither counts as a result.", "A slope of under 1 eV in the volume is within the method's error, so even its sign is unsure.", "The remaining notes are on the crystal's structure and ground state.", "Learned potentials relaxed some other structures of this formula and put them higher, and DFT didn't calculate them, so one may still be lower."]}, "run_times": {"this_property": ["r²SCAN relaxation in a fixed cell, 7 runs (24 atoms, 120 k-points): from 18 s (2 steps) to 52 s (7 steps) on 16 vCPUs (AMD EPYC), summing to 3.8 min.", "r²SCAN single point with band energies, 3 runs (24 atoms, 36 k-points, bands at 53 k-points): 10 to 11 s each on 16 vCPUs (AMD EPYC), summing to 31 s.", "Together these used 68 vCPU-minutes."]}}